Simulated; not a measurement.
{"step": "Ti(N(CH3)2)4* → Ti(N(CH3)2)3* + N(CH3)2*", "covered_by": "Ti*, 32 in the cell, or 17.6 a nm²", "face": "C54-TiSi₂(111)", "about": "Part of a network of reactions for the thermal atomic layer deposition of TiSi2 on itself. The slab was cut from the crystal at rev-vdW-DF2's lattice (a = 4.805, b = 8.267, c = 8.541 Å), and is 6.9 Å thick, with its lowest 42% of atoms held and Si outermost. In rev-vdW-DF2 it had the lowest surface energy of 26 endings of 9 low-index faces that aren't polar, each in its smallest cell, at chemical potentials midway between those of the film's equilibria with its two neighbouring solids. In rev-vdW-DF2's tests of this slab with Cl, CO and an adatom, a finer k-mesh than the energies' moved an energy of adsorption by up to 0.01 eV (1.1%), a wider cell (where the site was the same) by 0.006 eV (0.5%), and more held layers by 0.04 eV (3.5%), where the percentages are of those energies' mean size. The film is taken to be this form of the crystal, though it may grow in another, or be amorphous.", "method": "Plane-wave PAW DFT in our DFT code. rev-vdW-DF2 made the structures and vibrations, from starts that learned potentials proposed, and r²SCAN+rVV10, optB88-vdW and RPBE are single points on those structures. optB88-vdW is close kin to rev-vdW-DF2, so their agreement shows little. RPBE has no dispersion, so it binds large fragments too weakly, to the slab and to each other. A star marks what is adsorbed. Energies are electronic, with no zero-point energy unless they say so. PET-MAD ran with D3 dispersion. The slab is Ti32Si64, with its lowest 40 atoms held, in a cell of 1.82 nm² by 27.5 Å, with a dipole correction. Its k-mesh is 2×2 shifted for structures and 2×2 shifted for energies, which are extrapolated from a Gaussian smearing of 0.2 eV. Each energy had a search for lower electronic states. rev-vdW-DF2's also tested for a magnet, and the other methods have spin only where it found one. In a bond or a structure the slab's atoms are marked (s) and the layer's (l), and z is from the slab's highest atom under the layer alone. Atoms count as bonded within 1.22 times the sum of their covalent radii plus 0.1 Å, and hollows of different stacking aren't told apart. Wavenumbers are with the slab held still, so by the reduced mass the stretch of a bond to one of its atoms is too low, by up to about half where that atom is much the lighter. The layer is held still too, so the stretch of a heavy atom's bond to one of its light atoms can be several times too low. The layer serves as the surface. Its atoms stay near their places in the lowest arrangement found in which all touch the slab, and none of the slab's moves by over about 1.8 Å. Each energy is taken against that layer alone. Whatever the equation names is added to the whole layer. Whether such a layer would form, or last at a process's temperature, isn't tested here. Each reactant and product is at its lowest found, in a cell of its own with the whole layer.", "the_layer_alone_in_rev-vdW-DF2": {"copies_by_their_bonds": {"Ti to 3 Si and 1 Ti": 8, "Ti to 1 Si": 8, "Ti to 2 Si": 8, "Ti to 4 Si and 2 Ti": 8}, "contacts_of_bonding_length_between_copies": {"Ti–Ti": 104}, "it_rebuilds_the_face": "It moves atoms of the slab by up to about 0.9 Å."}, "search": "The learned potential PET-MAD began 18 scans and 40 guesses with the bonds half made, and refined the lowest. DFT tried 2 of its lowest paths, and a lower one may exist. Moves between sites are taken to be faster than the step.", "known_errors": ["Against 15 barriers of small molecules on Ru, Rh, Ir and NiAl, derived from measurements (three are those of functionals that match molecular beams, one of them RPBE), the mean absolute error was 0.41 eV (46% of the mean size) in rev-vdW-DF2, 0.50 (55%) in r²SCAN+rVV10, 0.35 (39%) in optB88-vdW and 0.16 (18%) in RPBE. On average rev-vdW-DF2 put the 7 from the gas 0.56 eV (77%) too low, the 5 splittings on the surface 0.29 eV (31%) too low and the 3 recombinations 0.28 eV (22%) too high. In rev-vdW-DF2, 29 differences between them of over 0.2 eV (0.87 on average) were 58% off, and 86% had the right sign. So rev-vdW-DF2 missed our pass mark (0.2 eV and 25%, with differences under 50% off and 85% right in sign). RPBE met it. Trends between faces are barely tested. No measured case had a halogen, a precursor or a large ligand, or was on Mo or a silicide.", "In all 26 whole reactions that were checked against tabulated enthalpies (of metal halides, carbonyls and RuO₄), all four methods put the way from the gaseous precursor to the film too far uphill, by a mean 1.6 to 1.9 eV a molecule (47% to 57% of the mean size). Their spread doesn't show this error, and how it's shared among the steps is unknown.", "That check is of clean faces. Among spectators only two values were checked, water's binding among O on Ru and CO's barrier to burning among O on Rh (with 0.44 of a layer, against the measured 0.5), and the mean absolute error was 0.18 eV (20% of the mean size) in rev-vdW-DF2, 0.33 (37%) in r²SCAN+rVV10, 0.18 (21%) in optB88-vdW and 0.27 (30%) in RPBE. These are too few for a pass.", "A lower arrangement may exist. A fragment that is no step's reactant has seldom had such a start.", "Of 161 random states and tops on covered faces, a search twice as long from another seed found one lower by over 0.1 eV for 29 (18%), by 1.12 eV at most, and only a higher one for 25. It found one for 1 of the 2 that had none.", "In 14 random cases with no spin in the narrower cells, VASP's r²SCAN+rVV10 gave the saddles' heights over their two ends within 0.008 eV of this program's on average (1.0% of their mean size), and 0.04 eV at worst."], "outcome": "The top is a saddle that was converged on DFT's forces, with a negative curvature along its mode. DFT relaxations from its two sides gave the structures before and after it. Those could stop at 0.05 eV/Å, so either may be a shelf and no true minimum.", "top_above_the_reactants_eV": {"covered": {"rev-vdW-DF2": 0.31, "r²SCAN+rVV10": 0.3, "optB88-vdW": 0.38, "RPBE": 0.72, "range": "0.42 eV, 98% of their mean size (0.08 eV without RPBE)"}, "clean": {"rev-vdW-DF2": 0.31, "r²SCAN+rVV10": 0.35, "optB88-vdW": 0.31, "RPBE": 0.26}}, "top_above_the_free_molecule_eV": {"covered": {"rev-vdW-DF2": -2.98, "r²SCAN+rVV10": -3.29, "optB88-vdW": -3.01, "RPBE": 0.03, "range": "3.32 eV, 143% of their mean size (0.31 eV without RPBE)", "signs": "too near zero to tell"}, "clean": {"rev-vdW-DF2": -1.55, "r²SCAN+rVV10": -1.68, "optB88-vdW": -1.68, "RPBE": 0.64}}, "rise_of_the_top_from_the_clean_face_eV": {"rev-vdW-DF2": -1.43, "r²SCAN+rVV10": -1.61, "optB88-vdW": -1.34, "RPBE": -0.61, "range": "1.00 eV, 80% of their mean size (0.27 eV without RPBE)", "signs": "agree"}, "rates": {"about": "By transition-state theory, at kT/h over the highest in free energy of the top and the two sides, with no tunnelling, diffusion or count of equivalent paths. Where two fragments meet, a constant is per site, and is to be multiplied by both coverages. The adsorbate's atoms vibrate harmonically on a rigid slab, with imaginary modes and those under 50 cm⁻¹ raised to that, which understates the entropy of what is loosely bound. They leave out the layer's own vibrations and the entropy of its arrangements. The products apart have no energy here, so no rise to them is counted.", "°C": [200, 300, 400], "forward": {"rev-vdW-DF2_zero_point_change_to_the_top_eV": -0.04, "rev-vdW-DF2_prefactor_over_the_top_at_300_°C_per_s": "5.5e+11", "log10_rate_constant_per_s": {"rev-vdW-DF2": [8.8, 9.3, 9.7], "r²SCAN+rVV10": [9.0, 9.4, 9.8], "optB88-vdW": [8.1, 8.7, 9.1], "RPBE": [4.5, 5.8, 6.6], "range": [4.5, 3.6, 3.2], "range_without_RPBE": [0.9, 0.7, 0.7]}}, "from_the_gas": {"about": "Of an ideal gas that is trapped at every collision, and then either leaves or takes this step, on 15 sites a nm².", "collisions_per_site_and_s_at_10_Pa": [5400.0, 4900.0, 4500.0], "log10_chance_per_collision": {"rev-vdW-DF2": [0.0, 0.0, 0.0], "r²SCAN+rVV10": [0.0, 0.0, 0.0], "optB88-vdW": [0.0, 0.0, 0.0], "RPBE": [-11.0, -11.0, -11.0], "range": [11.0, 11.0, 11.0], "range_without_RPBE": [0.0, 0.0, 0.0]}}}, "in_rev-vdW-DF2": {"apart": {"Ti(N(CH3)2)4*": "Ti to 3 Ti; C to 1 Ti (×2); H to 1 Ti (×2); N to 1 Ti (×3)"}, "along_the_path": {"before": {"eV_against_the_top_on_the_structures_mesh": -0.01, "parting_Ti1–N33_Å": 2.41, "bonded": "Ti to 5 Ti; C to 1 Ti (×5); N to 1 Ti (×3); H to 1 Ti (×3)"}, "top": {"eV_against_the_top_on_the_structures_mesh": 0.0, "parting_Ti1–N33_Å": 2.59, "bonded": "Ti to 5 Ti; C to 1 Ti (×5); N to 1 Ti (×3); H to 1 Ti (×3)"}, "after": {"eV_against_the_top_on_the_structures_mesh": -0.5, "parting_Ti1–N33_Å": 3.73, "bonded": "Ti to 5 Ti; C to 1 Ti (×3); N to 1 Ti (×2); N to 2 Ti"}}, "at_the_top": {"bonds_to_the_slab_Å": {"Ti1–Ti(l)": [2.94, 3.14, 3.15, 3.18, 3.34], "C2–Ti(l)": [2.53], "N6–Ti(l)": [2.09], "C7–Ti(l)": [2.46], "H8–Ti(l)": [2.14], "C11–Ti(l)": [2.44], "H12–Ti(l)": [2.15], "N15–Ti(l)": [2.19], "C29–Ti(l)": [2.5], "N33–Ti(l)": [2.11], "C34–Ti(l)": [2.48], "H37–Ti(l)": [2.13]}, "own_bonds_Å": {"Ti1–N6": 2.24, "C2–N6": 1.47, "N6–C7": 1.46, "Ti1–N15": 2.15, "C11–N15": 1.46, "N15–C16": 1.48, "Ti1–N24": 1.98, "C20–N24": 1.45, "N24–C25": 1.45, "Ti1–N33": 2.59, "C29–N33": 1.45, "N33–C34": 1.46}, "bader_charge_e": -1.38, "bader_charges_e": {"Ti1": 1.43, "C2": 0.26, "N6": -1.18, "C7": 0.19, "C11": 0.22, "N15": -1.18, "C16": 0.31, "C20": 0.33, "N24": -1.1, "C25": 0.34, "C29": 0.25, "N33": -1.14, "C34": 0.21}, "work_function_eV": {"the_layer_alone": 3.52, "with_it": 2.99}, "moment_of_the_cell_μB": {"the_layer_alone": 6.02, "with_it": 0.55}, "wavenumbers_cm-1": "21i 55 75 91 97 113 132 138 153 155 172 179 185 186 205 212 225 228 234 241 243 260 269 272 282 295 312 334 347 361 379 408 412 470 475 499 512 524 542 857 880 882 931 991 1009 1021 1032 1046 1046 1056 1057 1068 1070 1075 1096 1102 1106 1109 1126 1147 1173 1181 1211 1309 1342 1343 1360 1376 1378 1389 1396 1397 1408 1418 1426 1432 1435 1442 1447 1448 1457 1458 1465 1476 1485 1496 1511 2518 2555 2611 2653 2710 2736 2800 2804 2806 2830 2840 2851 2853 2877 2880 2897 2908 2916 2930 2936 2963 2971 3004 3046", "sum_of_the_atoms_moments_without_their_signs_μB": {"about": "Some moments are opposed, so a change in the cell's moment may be one of their order.", "the_layer_alone": 6.6, "with_it": 5.0}, "structure_Å": "Ti1 0.00 0.00 3.85; C2 -1.64 -2.57 4.94; H3 -0.86 -3.29 4.57; H4 -2.59 -3.13 5.00; H5 -1.29 -2.30 5.96; N6 -1.75 -1.38 4.08; C7 -3.11 -0.86 4.18; H8 -3.17 0.19 3.78; H9 -3.85 -1.52 3.65; H10 -3.48 -0.76 5.21; C11 -0.75 3.06 4.76; H12 -0.28 3.47 3.82; H13 0.03 3.21 5.53; H14 -1.61 3.70 5.02; N15 -1.14 1.66 4.61; C16 -1.94 1.33 5.81; H17 -1.93 0.26 6.02; H18 -2.98 1.68 5.73; H19 -1.50 1.83 6.70; C20 1.40 -2.07 5.72; H21 1.30 -2.72 4.84; H22 2.49 -2.00 5.96; H23 0.93 -2.58 6.60; N24 0.83 -0.76 5.48; C25 1.01 0.08 6.65; H26 2.07 0.10 6.97; H27 0.43 -0.30 7.52; H28 0.70 1.11 6.45; C29 2.46 2.68 4.50; H30 1.74 3.46 4.19; H31 3.53 3.03 4.29; H32 2.43 2.63 5.61; N33 2.18 1.41 3.86; C34 3.21 0.48 4.29; H35 4.16 0.57 3.67; H36 3.56 0.66 5.33; H37 2.80 -0.56 4.33; Ti(l) -0.80 0.81 0.71; Ti(l) 1.05 -1.41 1.19; Ti(l) -1.68 2.37 2.61; Ti(l) -1.15 -2.57 2.46; Ti(l) 1.72 1.23 1.80; Ti(l) -3.04 -0.48 1.74; Ti(l) 2.90 3.92 2.38; Ti(l) 3.55 -1.11 2.42"}}, "notes": ["Ti(N(CH3)2)4* is bound differently on the clean face (Ti to 2 Si and 1 Ti; N to 1 Si (×2)), so the two faces' values are of unlike states."], "doubts": ["Some of these results are doubtful; see the notes after them."], "notes_on_the_results": {"doubts": ["Ti(N(CH3)2)4* had the program's warning on its electronic state: changed order.", "The top had the program's warning on its electronic state: changed order.", "The layer alone has a moment in r²SCAN+rVV10 that differs from rev-vdW-DF2's by over 2 μB, so that energy may include the slab's own magnetism."]}, "run_times": ["a search for a fragment's layers with the learned potential PET-MAD (139 atoms): 6,732 s on 16 vCPUs (AMD EPYC).", "anneals by molecular dynamics, and relaxations with a learned potential, and not DFT (128 atoms): 128 s on one shared H100.", "relaxations with a learned potential, and not DFT (128 atoms): 1 s on one shared H100.", "rev-vdW-DF2 relaxation of a slab in our DFT code, 4 runs (128 atoms): 596 to 873 s each on 16 vCPUs (AMD EPYC).", "rev-vdW-DF2 single point on a slab in our DFT code, with a search for lower electronic states, 4 runs (128 to 165 atoms): 262 to 2,761 s each on 16 vCPUs (AMD EPYC).", "a search for a fragment's poses with the learned potential PET-MAD (165 atoms): 3,560 s on 16 vCPUs (AMD EPYC).", "a search for a step's saddles with the learned potential PET-MAD (165 atoms): 3,724 s on 16 vCPUs (Intel Xeon).", "rev-vdW-DF2 search for a saddle and its ends in our DFT code, with the learned potential PET-MAD choosing the steps (165 atoms): 8,589 s on 16 vCPUs (Intel Xeon).", "r²SCAN+rVV10 single point on a slab in our DFT code, with a search for lower electronic states, 2 runs (128 to 165 atoms): 755 to 2,052 s each on 16 vCPUs (AMD EPYC, Intel Xeon).", "optB88-vdW single point on a slab in our DFT code, with a search for lower electronic states, 2 runs (128 to 165 atoms): 408 to 597 s each on 16 vCPUs (AMD EPYC).", "RPBE single point on a slab in our DFT code, with a search for lower electronic states, 2 runs (128 to 165 atoms): 278 to 565 s each on 16 vCPUs (AMD EPYC).", "rev-vdW-DF2 force constants of an adsorbate by finite differences in our DFT code, 7 runs (165 atoms): 2,706 to 5,293 s each on 16 vCPUs (AMD EPYC, Intel Xeon)."]}